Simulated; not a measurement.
{"material": "amorphous SiO₂/largely crystalline HfO₂ with an oxide layer of 50% Al and 50% B", "family": "dipole layers between amorphous silica and largely crystalline hafnia", "design": {"dopant": "Al", "codopant": "B", "share": 50}, "added_cations_1e14_per_cm2": {"Al": 3.63, "B": 3.63}, "method": "Learned potentials made this structure. NEP89 quenched the two films, and PET-MAD relaxed them, and then, with every mass set to 25 u, melted the middle of the stack at 5000 K, held it at 3200 K for 4.5 ps, cooled it to 1400 K in 9 ps and then to 100 K, and relaxed it. r²SCAN at 500 eV (PAW, Γ point, dipole correction) then relaxed it for up to 12 steps, towards 0.12 eV/Å. Atoms tagged 0 stayed where the potentials put them, and those tagged 2 moved as one body. The undoped stacks' and crystalline oxides' values were calculated beforehand in the DFT code, with the same PAW files. A threshold shift is the vacuum step of a blank, which is the same stack with a layer of HfO₂, less this stack's.", "check_against_measurements": "This method missed its check: for six elements, differences between mean shifts were 0.32 V off, where 0.25 was allowed and predicting no change gives 0.44. That supports a large change's direction, and not its size. The other quantities are unchecked. Measured with Al alone, in other stacks: +40 mV for each 10¹⁴/cm² (Suarez-Segovia et al., IEEE Electron Device Letters), and +0.12 V for 0.56 nm of its oxide (Zheng et al., IEEE Transactions on Electron Devices, 2022). No measured shift was compared for B.", "limits": "There is no silicon channel, gate metal or fixed charge, and the layer was put at the interface by hand. The potentials have no explicit long-range electrostatics. PET-MAD's energies favour large dipoles more than r²SCAN's do, so it probably exaggerates differences between layers. The slab's free faces can set its gap. The melt's height is fixed by an assumed volume for each oxide, which the added thickness mostly repeats.", "note": "This is one small glass. Its step scatters from glass to glass by 0.6 to 1.2 V, depending on the layer, so only the mean of many is a prediction. A state's shares are as the DFT code divides it among the atoms, and another division would give other shares.", "zero_of_the_shifts": "The blank only adds HfO₂ to HfO₂, which should shift nothing, yet its vacuum step lies 0.26 ± 0.05 V from that of the stack with no layer, for an unknown cause. So the zero of these shifts is unsure by about that much, and those from the blank were mostly more negative than the measured ones.", "threshold_shift_of_all_cells_V": {"mean": 0.003, "standard_error": 0.094, "cells": 128, "mean_from_the_stack_with_no_layer": 0.268}, "r2SCAN": {"vacuum_step_hafnia_less_silica_eV": -2.047, "slab_gap_eV": 3.696, "highest_filled_state_shares": {"Si": 0.03, "O": 0.96, "Hf": 0.0, "B": 0.0, "Al": 0.01}, "lowest_empty_state_shares": {"Si": 0.0, "O": 0.38, "Hf": 0.61, "B": 0.0, "Al": 0.01}, "threshold_shift_V": 0.13, "largest_force_left_eV_per_angstrom": 0.273, "dopants": {"Al": {"effective_coordination_number": 4.18, "oxygen_bond_angstrom": 1.801, "share_of_its_oxygens_on_Si": 0.28, "share_of_its_oxygens_on_Hf": 0.78}, "B": {"effective_coordination_number": 2.96, "oxygen_bond_angstrom": 1.366, "share_of_its_oxygens_on_Si": 0.33, "share_of_its_oxygens_on_Hf": 0.67}}, "Si_O_Si_bridges": 43, "oxygens_on_one_Si": 10, "O_O_bonds": 0}, "structure_from_the_learned_potentials": {"cell_angstrom": [10.5, 10.5, 28.0], "elements": "Si Si O O Si O Si O O O O O Si O O O Si O O O O Si O O Si O O O O O Si O O O O O O Si O O Si O O O Si O O O O O O Si O Si O O O Si O Si Si O Si Si Si Si Si O Si O Si O O O O Hf O Hf O O Hf O O Hf Hf Hf O Hf Hf O Hf O O O O O O O O Hf Hf O O O Hf Hf O Hf O O O O O Hf O O Hf Hf O O O Hf O O O O O Hf O O O Hf Hf O O O O Hf Hf Hf O O O O O O B O O O B O O Al Al O Al B O O Al O B O", "tags": "11101100101010010100111100111001100011101110011100100000011110100000011022212222111112112111122221212221221222112112221111211121112221221121212111111111111111111111", "positions_angstrom": [[8.89, 8.161, 13.644], [10.119, 4.944, 10.96], [9.482, 7.721, 9.712], [8.092, 8.083, 7.504], [0.232, 2.93, 8.829], [8.696, 6.596, 13.925], [3.524, 4.917, 7.529], [3.116, 3.634, 6.585], [1.121, 8.876, 10.635], [4.098, 6.416, 5.037], [4.281, 3.183, 11.215], [0.769, 2.7, 5.608], [10.445, 7.856, 10.997], [2.774, 8.664, 6.007], [2.64, 6.227, 7.17], [7.565, 1.748, 9.556], [5.498, 5.743, 5.669], [0.229, 4.422, 9.531], [1.29, 6.825, 5.081], [4.812, 10.078, 5.601], [5.427, 9.367, 9.68], [4.515, 4.55, 10.413], [0.398, 6.315, 11.37], [3.279, 10.498, 10.558], [6.309, 0.128, 5.795], [5.06, 5.32, 7.176], [5.772, 8.699, 12.279], [4.218, 5.746, 11.42], [3.537, 4.576, 9.107], [6.863, 2.955, 7.239], [2.055, 2.389, 6.564], [5.097, 1.515, 9.031], [3.728, 1.554, 13.246], [10.346, 6.828, 7.422], [1.585, 2.335, 8.122], [8.13, 5.674, 8.517], [0.811, 1.392, 12.562], [7.45, 1.091, 11.07], [5.382, 3.499, 13.616], [6.619, 6.899, 5.613], [10.245, 2.132, 11.682], [10.454, 1.95, 10.069], [6.886, 7.265, 10.365], [3.594, 10.123, 8.036], [2.75, 7.057, 5.776], [8.509, 5.221, 10.984], [6.082, 4.726, 9.965], [7.563, 9.963, 10.909], [6.418, 1.572, 5.036], [9.166, 7.465, 5.182], [8.718, 1.633, 11.903], [3.431, 10.082, 6.43], [10.021, 4.987, 5.671], [7.791, 7.989, 5.896], [2.642, 0.963, 6.066], [6.151, 4.342, 5.062], [6.517, 0.387, 7.38], [2.544, 9.264, 11.359], [9.608, 8.446, 12.246], [4.376, 0.066, 9.357], [4.862, 2.413, 12.531], [9.66, 3.036, 7.591], [7.336, 5.729, 9.976], [9.029, 7.041, 8.343], [10.364, 6.546, 5.812], [6.956, 3.012, 5.605], [6.589, 1.735, 8.266], [8.534, 3.008, 5.209], [9.867, 3.431, 6.016], [10.331, 3.762, 12.064], [6.435, 8.782, 10.785], [7.341, 9.453, 5.343], [6.022, 7.28, 22.958], [8.414, 9.029, 20.95], [3.214, 0.279, 22.905], [2.651, 6.362, 15.086], [5.693, 2.03, 21.147], [9.831, 0.276, 21.436], [6.021, 0.28, 22.958], [3.165, 9.03, 20.948], [0.414, 8.849, 18.799], [7.892, 3.648, 14.832], [9.799, 1.04, 17.215], [1.512, 3.921, 17.051], [9.445, 5.043, 14.998], [7.166, 9.029, 22.535], [3.835, 6.983, 16.609], [3.218, 8.241, 18.04], [4.58, 7.28, 21.431], [2.107, 9.96, 18.745], [3.383, 0.93, 18.243], [6.12, 1.488, 11.927], [2.324, 9.63, 12.886], [5.693, 5.529, 21.146], [3.164, 2.03, 20.949], [0.772, 0.276, 22.961], [3.164, 5.533, 20.949], [9.854, 8.798, 14.869], [8.462, 3.78, 22.91], [8.686, 5.396, 18.613], [1.917, 5.526, 22.536], [6.021, 3.78, 22.96], [0.442, 9.028, 21.148], [3.904, 9.932, 16.952], [7.167, 5.529, 22.536], [1.917, 2.027, 22.536], [10.49, 3.649, 15.847], [7.166, 2.028, 22.536], [0.772, 3.777, 22.964], [3.212, 3.779, 22.904], [1.725, 7.352, 19.328], [4.514, 7.241, 19.193], [8.414, 2.03, 20.952], [5.693, 0.008, 16.179], [6.555, 9.154, 17.261], [3.214, 7.28, 22.907], [9.83, 7.277, 21.436], [4.581, 3.78, 21.432], [7.054, 6.638, 18.536], [7.734, 3.694, 18.605], [5.621, 4.629, 16.463], [4.886, 5.46, 18.074], [0.442, 5.527, 21.149], [1.525, 0.707, 15.076], [7.751, 0.748, 18.475], [5.16, 1.75, 17.309], [0.441, 2.028, 21.151], [6.324, 2.197, 18.945], [2.096, 2.27, 17.752], [2.85, 5.077, 18.256], [0.774, 7.277, 22.961], [1.918, 9.026, 22.535], [9.83, 3.777, 21.437], [7.544, 9.027, 13.841], [8.463, 7.28, 22.911], [8.463, 0.278, 22.909], [2.693, 4.516, 15.551], [7.701, 8.519, 18.692], [4.581, 0.281, 21.433], [10.234, 0.299, 15.454], [5.692, 9.03, 21.145], [9.842, 0.082, 19.333], [8.414, 5.531, 20.951], [5.031, 3.799, 19.283], [1.238, 8.216, 16.981], [5.393, 9.686, 14.426], [3.599, 6.81, 11.979], [9.532, 7.309, 19.379], [4.944, 0.529, 19.429], [9.148, 6.086, 16.703], [7.941, 2.23, 14.891], [0.631, 6.379, 15.17], [3.247, 6.735, 13.301], [6.044, 3.549, 15.181], [10.228, 7.603, 16.219], [8.975, 1.474, 14.552], [1.736, 5.619, 19.528], [9.107, 0.703, 18.318], [0.296, 4.738, 18.741], [6.722, 1.778, 15.359], [2.2, 0.777, 13.433], [9.29, 8.749, 17.423], [6.206, 9.139, 13.495], [3.381, 7.883, 11.185]]}, "structure_after_r2SCAN": {"cell_angstrom": [10.5, 10.5, 28.0], "elements": "Si Si O O Si O Si O O O O O Si O O O Si O O O O Si O O Si O O O O O Si O O O O O O Si O O Si O O O Si O O O O O O Si O Si O O O Si O Si Si O Si Si Si Si Si O Si O Si O O O O Hf O Hf O O Hf O O Hf Hf Hf O Hf Hf O Hf O O O O O O O O Hf Hf O O O Hf Hf O Hf O O O O O Hf O O Hf Hf O O O Hf O O O O O Hf O O O Hf Hf O O O O Hf Hf Hf O O O O O O B O O O B O O Al Al O Al B O O Al O B O", "tags": "11101100101010010100111100111001100011101110011100100000011110100000011022212222111112112111122221212221221222112112221111211121112221221121212111111111111111111111", "positions_angstrom": [[8.982, 7.88, 13.661], [10.099, 4.933, 10.971], [9.524, 7.704, 9.699], [8.092, 8.083, 7.504], [0.233, 2.922, 8.826], [8.901, 6.296, 13.904], [3.524, 4.917, 7.529], [3.116, 3.634, 6.585], [1.153, 8.812, 10.688], [4.098, 6.416, 5.037], [4.33, 3.127, 11.168], [0.769, 2.7, 5.608], [10.451, 7.812, 11.002], [2.774, 8.664, 6.007], [2.64, 6.227, 7.17], [7.619, 1.74, 9.522], [5.498, 5.743, 5.669], [0.225, 4.394, 9.572], [1.29, 6.825, 5.081], [4.812, 10.078, 5.601], [5.483, 9.389, 9.675], [4.521, 4.518, 10.402], [0.402, 6.276, 11.39], [3.306, 10.458, 10.54], [6.309, 0.128, 5.795], [5.06, 5.32, 7.176], [6.031, 8.527, 12.208], [4.216, 5.669, 11.458], [3.529, 4.569, 9.109], [6.863, 2.955, 7.239], [2.055, 2.389, 6.564], [5.11, 1.518, 9.028], [3.856, 1.573, 13.243], [10.346, 6.828, 7.422], [1.585, 2.335, 8.122], [8.13, 5.674, 8.517], [0.957, 1.489, 12.563], [7.538, 1.042, 11.01], [5.735, 3.414, 13.413], [6.619, 6.899, 5.613], [10.304, 2.117, 11.718], [10.477, 1.97, 10.105], [6.92, 7.249, 10.22], [3.594, 10.123, 8.036], [2.75, 7.057, 5.776], [8.493, 5.184, 10.978], [6.082, 4.702, 9.947], [7.698, 9.927, 10.812], [6.418, 1.572, 5.036], [9.166, 7.465, 5.182], [8.767, 1.609, 11.924], [3.431, 10.082, 6.43], [10.021, 4.987, 5.671], [7.791, 7.989, 5.896], [2.642, 0.963, 6.066], [6.151, 4.342, 5.062], [6.517, 0.387, 7.38], [2.606, 9.212, 11.346], [9.493, 8.316, 12.203], [4.402, 0.06, 9.344], [4.992, 2.353, 12.442], [9.66, 3.036, 7.591], [7.333, 5.697, 9.942], [9.029, 7.041, 8.343], [10.364, 6.546, 5.812], [6.956, 3.012, 5.605], [6.589, 1.735, 8.266], [8.534, 3.008, 5.209], [9.867, 3.431, 6.016], [10.307, 3.796, 12.181], [6.555, 8.762, 10.69], [7.341, 9.453, 5.343], [6.824, 6.819, 22.757], [9.216, 8.568, 20.75], [4.016, -0.182, 22.705], [3.02, 6.39, 15.141], [6.495, 1.569, 20.946], [10.633, -0.185, 21.235], [6.823, -0.181, 22.757], [3.966, 8.57, 20.748], [1.197, 8.367, 18.507], [8.432, 3.268, 14.54], [10.234, 0.896, 17.226], [2.066, 3.519, 16.818], [10.055, 4.684, 14.511], [7.967, 8.568, 22.335], [4.475, 6.599, 16.653], [4.162, 7.914, 18.086], [5.382, 6.819, 21.23], [2.833, 9.541, 18.52], [4.104, 0.563, 18.045], [6.155, 1.347, 11.795], [2.391, 9.618, 12.856], [6.495, 5.068, 20.945], [3.966, 1.57, 20.748], [1.574, -0.185, 22.761], [3.966, 5.072, 20.748], [10.097, 8.478, 14.733], [9.264, 3.32, 22.709], [9.38, 5.015, 18.328], [2.719, 5.066, 22.335], [6.823, 3.32, 22.759], [1.244, 8.567, 20.947], [4.645, 9.545, 16.816], [7.969, 5.068, 22.336], [2.719, 1.566, 22.335], [11.018, 3.409, 15.591], [7.968, 1.568, 22.336], [1.574, 3.317, 22.763], [4.014, 3.318, 22.704], [2.557, 6.896, 19.027], [5.385, 6.76, 19.095], [9.216, 1.57, 20.751], [6.37, -0.381, 15.928], [7.281, 8.766, 17.034], [4.016, 6.819, 22.706], [10.631, 6.816, 21.236], [5.383, 3.32, 21.231], [7.856, 6.314, 18.385], [8.447, 3.254, 18.406], [6.249, 4.212, 16.286], [5.485, 4.984, 17.875], [1.244, 5.067, 20.949], [1.77, 0.49, 15.055], [8.428, 0.1, 18.59], [5.96, 1.278, 17.168], [1.243, 1.567, 20.95], [7.088, 1.773, 18.777], [2.871, 1.864, 17.342], [3.545, 4.49, 18.121], [1.575, 6.816, 22.76], [2.72, 8.565, 22.334], [10.632, 3.316, 21.236], [7.606, 8.71, 14.037], [9.265, 6.819, 22.71], [9.265, -0.183, 22.708], [3.098, 4.505, 15.465], [8.444, 8.215, 18.496], [5.383, -0.18, 21.232], [10.588, -0.109, 15.55], [6.494, 8.569, 20.945], [10.674, -0.387, 19.147], [9.216, 5.071, 20.75], [5.746, 3.308, 19.108], [1.84, 7.654, 16.595], [5.463, 9.559, 14.264], [3.787, 6.817, 12.033], [10.333, 6.906, 19.14], [5.629, 0.031, 19.249], [9.795, 5.716, 16.46], [8.383, 1.86, 14.637], [1.028, 6.134, 14.644], [3.682, 6.86, 13.396], [6.592, 3.289, 14.867], [10.697, 7.21, 15.902], [9.375, 0.972, 14.524], [2.465, 5.16, 19.321], [9.767, 0.281, 18.32], [0.992, 4.341, 18.528], [7.096, 1.474, 14.964], [2.34, 0.764, 13.393], [10.04, 8.522, 17.201], [6.333, 8.927, 13.455], [3.474, 7.848, 11.203]]}, "run_times": ["melt and quench of 2 cells with the learned potential PET-MAD, 64 runs (164 atoms): 2,103 to 6,297 s each on 4 vCPUs (AMD EPYC, Intel Xeon).", "r²SCAN relaxation, 128 runs (164 atoms): 118 to 925 s each on 16 vCPUs (AMD EPYC, Intel Xeon).", "HSE06 single point, 4 runs (164 atoms): 369 to 558 s each on 16 vCPUs (AMD EPYC)."]}